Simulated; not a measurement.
{"formula": "Y8SiTe3Se3", "space_group": "R-3m", "property": "vacancy", "of": {"defect": "Y vacancy", "site": ["Y", "6c", 0, 0, 0.2609], "charge": 0}, "method": {"name": "r²SCAN+rVV10 supercell, relaxed in a fixed cell", "program": "dft", "known_error": "In 25 pure metals the vacancy's energy was 0.3 eV from the measured one on average and up to 1.1 eV off; no alloy or metallic compound was checked, and of magnetic compounds only two oxides, whose O vacancies were 0.3 and 0.9 eV too high."}, "notes": ["It is in a supercell of 60 atoms that repeats every 11.8 Å.", "Its cell was run without spin, so no moment was looked for.", "In the compound the chemical potential of Y is at most its element's, and wherever it is lower, the vacancy costs less by as much.", "An element's sites are numbered in the order in which the structure lists them.", "The values leave out spin–orbit coupling."], "structure": {"cell": {"a": 8.28, "c": 20.872}, "sites": [["Y", "6c", 0, 0, 0.2609], ["Y", "18h", 0.1638, 0.8362, 0.0738], ["Si", "3a", 0, 0, 0], ["Te", "9d", 0.5, 0, 0.5], ["Se", "9e", 0.5, 0, 0]], "relaxed_in": "r²SCAN+rVV10", "starting_structure": "a calculated one from the Alexandria database"}, "values": {"formation_energy_with_its_atom_put_in_its_element_eV": 1.05, "the_same_with_no_atom_moved_eV": 1.17, "element_as": "hcp Y (space group P6_3/mmc, ferromagnetic in r²SCAN+rVV10, unlike the real metal; the moments lower that metal by about 40 meV per Y atom)", "change_of_net_moment_muB": null}, "ground_state": {"method": "r²SCAN+rVV10", "program": "dft", "energy_above_hull_meV_per_atom": 63, "magnetic_order": "none"}, "notes_on_the_results": {"notes": ["Of the sites that DFT relaxed, the cheapest is Y1.", "Relaxing moves the nearest atoms: 3 Se by 0.03 Å outwards; 3 Te by 0.11 Å inwards.", "A learned potential (PET-OMat) gave DFT its first guesses, and found no other low minimum by pushing the atoms around this vacancy. Also relaxed: Y2, 0.96 eV higher (its largest move is Te's 0.13 Å). That comparison is only on the relaxation's coarser k-points."]}, "run_times": {"this_property": ["The learned potential PET-OMat, relaxations of a supercell with a vacancy (59 atoms, 2 defect positions): 25 s on 16 vCPUs (Intel Xeon).", "r²SCAN+rVV10 relaxation in a fixed cell, 3 runs (3×3×3 k-mesh): from 82 s (60 atoms, 4 steps) to 4.7 min (59 atoms, 5 steps) on 16 vCPUs, summing to 7.8 min.", "r²SCAN+rVV10 single point, 4 runs: from 22 s (15 atoms, 432 k-points) to 1.7 min (59 atoms, 3×3×3 k-mesh) on 16 vCPUs, summing to 4.4 min.", "r²SCAN+rVV10 single point (15 atoms, 108 k-points): 26 s on 4 vCPUs (Intel Xeon).", "Together these used 3.4 vCPU-hours.", "Its runs, timed or not, include those on the perfect crystal, but not any shared ones behind its element's energy."]}}